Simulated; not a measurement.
{"formula": "BaYbFe4O7", "space_group": "P2_1", "property": "a calculation that gave no result", "of": {"calculation": "small strains"}, "method": {"name": "small strains, for the crystal as relaxed in r²SCAN+U (U = 2.5 eV on Fe)", "program": "The DFT code for the ground state"}, "notes": ["The remaining notes are on the crystal's structure and ground state.", "r²SCAN binds trivalent Yb too weakly, by about 0.6 eV for each Yb atom beyond its usual error, and divalent YbCl₂ by 0.4, in our tests against measurement. It also puts Yb's filled 4f levels too high, which narrows the gap of a compound of divalent Yb or closes it.", "Beside the open 4f shell of trivalent Ce, Eu or Yb, the gap in r²SCAN+U usually opens at the 4f levels, and was 4 to 8 times too narrow in our tests on five oxides.", "r²SCAN+U can choose the wrong magnetic order, or give one to a crystal that really has none.", "With a U, an order of the d orbitals can distort a crystal far more than it really does."], "caution": "The crystal's structure or ground state is in some doubt; see the notes after the results.", "structure": {"cell": {"a": 6.232, "b": 9.126, "c": 6.285, "beta": 91.11}, "sites": [["Ba", "2a", 0.2363, 0, 0.2676], ["Yb", "2a", 0.2447, 0.2521, 0.7501], ["Fe", "2a", 0.0113, 0.8738, 0.771], ["Fe", "2a", 0.2384, 0.6273, 0.4911], ["Fe", "2a", 0.2845, 0.6313, 0.9715], ["Fe", "2a", 0.4987, 0.8706, 0.7339], ["O", "2a", 0.0279, 0.243, 0.4579], ["O", "2a", 0.0488, 0.7795, 0.0383], ["O", "2a", 0.2254, 0.4968, 0.7379], ["O", "2a", 0.2352, 0.4969, 0.2322], ["O", "2a", 0.2458, 0.0007, 0.7197], ["O", "2a", 0.4356, 0.2199, 0.0527], ["O", "2a", 0.461, 0.7716, 0.4431]], "relaxed_in": "r²SCAN+U (U = 2.5 eV on Fe)", "starting_structure": "a calculated one from the Materials Project"}, "ground_state": {"method": "r²SCAN+U", "program": "dft", "energy_above_hull_meV_per_atom": 30, "magnetic_order": "ferrimagnetic"}, "notes_on_the_results": {"notes": ["A strained cell's calculation didn't finish.", "The remaining notes are on the crystal's structure and ground state.", "The crystal's relaxation began in space group I-4 with 13 atoms in the primitive cell, and didn't keep that symmetry.", "The lowest calculated mixture of competing phases rests on the fitted energy of Fe, with which that metal's compounds are usually off by 0.1 eV for each of its atoms, and seldom by over 0.3. Alloys and other metal-rich compounds of Fe are left out in r²SCAN+U, and one of them might lower the mixture.", "Against the structure on which the magnetic orders were first compared, the lowest one's relaxation strains the crystal by up to 2.4% and shifts atoms by up to 0.20 Å.", "The ground state's band edges weren't searched for again with spin–orbit coupling, so its gap with that may be too wide."]}, "run_times": {"this_calculation": ["r²SCAN+U relaxation in a fixed cell for the elastic constants, 5 runs (26 atoms, 320 k-points, spin-polarised): from 49 min (8 steps) to 2.9 h (12 steps) on 16 vCPUs (AMD EPYC), summing to 7.2 h.", "r²SCAN+U relaxation in a fixed cell for the elastic constants, with its SCF unconverged (26 atoms, 320 k-points, spin-polarised): 20 min on 16 vCPUs (AMD EPYC).", "r²SCAN+U relaxation in a fixed cell for the elastic constants, unfinished (26 atoms, 320 k-points, spin-polarised): 5.7 h on 16 vCPUs (AMD EPYC).", "Together these used 211 vCPU-hours."]}}